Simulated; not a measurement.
{"formula": "Sr2Rh9B6", "space_group": "P6/mmm", "property": "relaxed structure and formation energy", "method": {"name": "r²SCAN", "program": "dft", "known_error": "On alloys and other crystals with few anions or none in our tests, it missed measured formation enthalpies by 0.05 eV per atom and volumes by 1.5% on average. Its competing phases and elements may have used any of our builds. Put on one zero, their energies agreed within 0.13 meV per atom in nine of ten, but about one magnetic run in fifty ended in another state."}, "notes": ["A learned potential took the relaxation's first steps, and DFT finished it. No distortion of lower symmetry was looked for, except any that an order of spins or orbitals brings, so the crystal may be unstable against one.", "The hull is built from a list of measured and predicted phases of these elements, in the same method. Most of those were relaxed by a learned potential and then loosely by DFT, which in a few left the potential's cell as it was.", "In our tests the cohesive energies of 22 transition metals missed by 0.4 eV per atom on average, and a compound carries its elements' errors in proportion.", "The states at the Fermi level are averaged over about 0.1 eV.", "A label such as Rh1 counts that element's sites, in the structure's order.", "The formation energy is relative to fcc Sr (ferromagnetic in r²SCAN, unlike the real metal; the moments lower that metal by about 8 meV per Sr atom), fcc Rh and α-rhombohedral B.", "Our list of phases has no other structure of this formula, so none was compared."], "values": {"formation_energy_eV_per_atom": -0.567, "energy_above_hull_meV_per_atom": 0, "cohesive_energy_eV_per_atom": 5.84, "band_gap_eV": 0.0, "states_at_fermi_level_per_eV_per_atom": 0.22, "unenhanced_sommerfeld_coefficient_mJ_per_K2_per_mol_of_atoms": 0.53, "density_g_per_cm3": 8.23, "volume_Å3_per_atom": 13.85, "magnetic_order": "none", "dimensions_of_bonding": 3, "is_polar": false, "nearest_neighbours_Å": {"Rh–B": 2.14, "Sr–Rh": 3.03}, "neighbours": {"Sr": "12 Rh (6 at 3.03 and 6 at 3.35 Å), 6 B at 3.30 Å and 1 Sr at 3.55 Å", "Rh1": "4 B at 2.16 Å, 6 Rh at 2.84 Å and 4 Sr at 3.35 Å", "Rh2": "4 B (2 at 2.14 and 2 at 2.17 Å), 6 Rh (1 at 2.77 and 5 at 2.84 Å) and 2 Sr at 3.03 Å", "B1": "6 Rh at 2.14 Å", "B2": "6 Rh (3 at 2.16 and 3 at 2.17 Å) and 3 Sr at 3.30 Å"}, "lowest_mixture_of_other_formulas": [{"formula": "SrRh3B2", "space_group": "P6/mmm", "share_of_atoms": 0.706, "formation_energy_eV_per_atom": -0.608, "structure_is_by_analogy": true}, {"formula": "Rh3B2", "space_group": "P6_3/mmc", "share_of_atoms": 0.294, "formation_energy_eV_per_atom": -0.376, "structure_is_from": "our own calculations"}], "energy_above_that_mixture_meV_per_atom": -28}, "structure": {"cell": {"a": 5.674, "c": 8.445}, "sites": [["Sr", "2e", 0, 0, 0.2102], ["Rh", "3f", 0.5, 0, 0], ["Rh", "6i", 0.5, 0, 0.3362], ["B", "2d", "1/3", "2/3", 0.5], ["B", "4h", "1/3", "2/3", 0.1676]], "relaxed_in": "r²SCAN", "before_relaxation": {"source": "a guess, made by putting other elements into another crystal's structure, and relaxing or resizing it with learned potentials", "space_group": "P6/mmm", "cell": {"a": 5.699, "c": 8.424}, "sites": [["Sr", "2e", 0, 0, 0.2078], ["Rh", "3f", 0.5, 0, 0], ["Rh", "6i", 0.5, 0, 0.3361], ["B", "2d", "1/3", "2/3", 0.5], ["B", "4h", "1/3", "2/3", 0.1674]]}}, "notes_on_the_results": {"notes": ["The relaxed crystal is itself among the listed phases, one built by analogy with a form of La₂Rh₉B₆.", "No lower state came from starting with parallel spins."]}, "run_times": {"relaxation_and_ground_state": ["The learned potential PET-MAD, first guess at the structure, which DFT may not use (17 atoms): 15 s on 4 vCPUs (AMD EPYC).", "r²SCAN single point, 5 runs (17 atoms): from 8 s (48 k-points, spin-polarised) to 22 s (180 k-points, spin-polarised, light settings) on 4 vCPUs (AMD EPYC), summing to 63 s.", "r²SCAN relaxation, 2 runs (17 atoms): 11 s (486 k-points, 4 steps) and 12 s (245 k-points, 5 steps) on 16 vCPUs (AMD EPYC).", "r²SCAN single point with band energies (17 atoms, 245 k-points, bands at 95 k-points): 11 s on 16 vCPUs (AMD EPYC).", "Together these used 14 vCPU-minutes."]}}